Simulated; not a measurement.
{"formula": "NiThF6", "space_group": "Fm-3m", "property": "effective masses", "method": {"name": "r²SCAN+U without spin–orbit coupling or phonons, as the bare bands' conductivity masses, averaged over each edge's carriers at 300 K", "program": "The DFT code and BoltzTraP2 26.3.1"}, "notes": ["The distance to the next band is the least at one k-point, among the states within 0.1 eV of the edge.", "The masses are averaged over magnetic domains.", "The moments are held in their order, which a real crystal may have lost at 300 K. Another order, even of nearly the same energy, can halve or double a heavy mass.", "Values are capped at 50 mₑ. A heavier mass is only rough, and the interpolation's noise can make it far too light.", "These masses can depend strongly on the U, and with the same U two codes differed by a quarter in one of our tests. Real carriers in such a crystal may hop as small polarons, which are left out.", "In reality an actinide's 5f bands are much changed by spin–orbit coupling and by correlation, which are left out, so the figures for any edge that is made of them are only a rough guide.", "The remaining notes are on the crystal's structure and ground state.", "In our tests on five chlorides and bromides, the gap in r²SCAN with a U was up to 1.5 eV too narrow. We have tested no fluoride, whose gap may be several eV too narrow.", "r²SCAN+U can choose the wrong magnetic order, or give one to a crystal that really has none."], "caution": "Some of these results are doubtful; see the notes after them.", "values": {"electron_mass_mₑ": "over 50", "electron_density_of_states_mass_mₑ": 44, "effective_density_of_conduction_states_at_300_K_per_cm3": 7.2e+21, "distance_to_the_next_conduction_band_of_its_spin_eV": 0.0, "hole_mass_mₑ": 20, "hole_density_of_states_mass_mₑ": 37, "effective_density_of_valence_states_at_300_K_per_cm3": 5.6e+21, "distance_to_the_next_valence_band_of_its_spin_eV": 0.0}, "structure": {"cell": {"a": 8.466}, "sites": [["Ni", "4a", 0, 0, 0], ["Th", "4b", 0.5, 0.5, 0.5], ["F", "24e", 0.2362, 0, 0]], "relaxed_in": "r²SCAN+U (U = 2.4 eV on Ni)", "starting_structure": "a calculated one from the Alexandria database"}, "ground_state": {"method": "r²SCAN+U", "program": "dft", "energy_above_hull_meV_per_atom": 101, "magnetic_order": "antiferromagnetic"}, "notes_on_the_results": {"notes": ["Electrons: 140 mₑ in all directions. Their density-of-states mass, with all bands and valleys, is 43.6 mₑ. Two bands of one spin meet at the edge, to within 5 meV.", "Two bands of one spin meet at the valence top, to within 5 meV.", "The magnetic cell is twice as large as the crystal's primitive cell. That folds the bands, so the next band can be the same one, brought from another wavevector."], "on_the_method": {"known_error": "We have no test on magnets or on bands as narrow as its electrons' and holes', whose masses depend strongly on the functional and the U, and whose real carriers often hop as small polarons."}}, "run_times": {"this_property": ["r²SCAN+U single point with band energies, 5 runs (16 atoms, 256 k-points, spin-polarised): from 18 s (bands at 1 k-point) to 2.3 min (bands at 320 k-points) on 16 vCPUs (Intel Xeon), summing to 4.5 min.", "BoltzTraP2, band interpolation and Boltzmann transport (16 atoms, 14 bands, 95 irreducible k-points): 6 s on 4 vCPUs (Intel Xeon).", "Together these used 73 vCPU-minutes."]}}